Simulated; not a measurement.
{"formula": "MnPt3O8", "space_group": "R-3m", "property": "one free layer's structure and bands, and the energy to peel it off the crystal", "method": {"name": "r²SCAN+rVV10, with HSE06 for the gap that is marked so", "program": "dft", "known_error": "Layers with moments or a Hubbard U are all but untested against measurement, and in our tests of r²SCAN+rVV10 on others its exfoliation energies lay within the wide scatter of measurements for three crystals and 35% under the one measurement for a fourth, the gaps of 11 monolayers were on average a fifth narrower than tunnelling spectra give on a substrate (which itself narrows them), and the ionisation energies of three dichalcogenides were within 0.15 eV of the usual values on a substrate, so that with the narrow gaps their affinities came out 0.4 to 0.6 eV too large, while wide-gap BN's ionisation energy was 1.5 eV too small. Those tests were all without HSE06."}, "notes": ["The gap is called direct or indirect in the zone of the layer's magnetic cell.", "X lies along the layer's a, and Y along its b.", "The layer's other figures leave out spin–orbit coupling.", "The free layer keeps the order of spins that it has within the crystal, and no other was tried.", "The shortest contact between the crystal's layers is O–O.", "The layer was relaxed with about 14 Å of vacuum between its images, keeping its symmetry, and wasn't tested for distortions or unstable vibrations. Its cell is converged to about 0.3% by its stress, with any steps made between relaxations in fixed cells.", "The space group and the ground state are the bulk crystal's, as are the sizes of the errors in the later notes, though their warnings about the method hold for the layer too.", "The remaining notes are on the crystal's structure and ground state.", "A non-collinear magnetic order, of which none was calculated, may be lower.", "Without a U, the gap in r²SCAN+rVV10 of a compound with moments on an open d shell can be several times too narrow.", "r²SCAN+rVV10 can choose the wrong magnetic order, or give one to a crystal that really has none."], "caution": "Some of these results are doubtful; see the notes after them.", "structure": {"free_layer": {"layer_group_in_its_standard_setting": "p-3m1", "cell": {"a": 6.087, "b": 10.543, "gamma": 90.0}, "columns": ["element", "x", "y", "height_Å", "moment_within_its_sphere_μB"], "atoms": [["Mn", 0.0, 0.0, 0.0, -2.63], ["Mn", 0.5, 0.5, 0.0, 2.63], ["Pt", 0.0, 0.5, 0.0, 0.0], ["Pt", 0.25, 0.25, 0.0, 0.0], ["Pt", 0.25, 0.75, 0.0, 0.0], ["Pt", 0.5, 0.0, 0.0, 0.0], ["Pt", 0.75, 0.25, 0.0, 0.0], ["Pt", 0.75, 0.75, 0.0, 0.0], ["O", 0.0, 0.6667, -0.977, 0.0], ["O", 0.5, 0.1667, -0.977, 0.0], ["O", 0.2397, 0.9201, -0.941, 0.01], ["O", 0.2603, 0.4201, -0.941, -0.01], ["O", 0.7397, 0.4201, -0.941, -0.01], ["O", 0.7603, 0.9201, -0.941, 0.01], ["O", 0.0, 0.1597, -0.94, 0.02], ["O", 0.5, 0.6597, -0.94, -0.02], ["O", 0.0, 0.8403, 0.94, 0.02], ["O", 0.5, 0.3403, 0.94, -0.02], ["O", 0.2397, 0.0799, 0.941, 0.01], ["O", 0.2603, 0.5799, 0.941, -0.01], ["O", 0.7397, 0.5799, 0.941, -0.01], ["O", 0.7603, 0.0799, 0.941, 0.01], ["O", 0.0, 0.3333, 0.977, 0.0], ["O", 0.5, 0.8333, 0.977, 0.0]], "relaxed_in": "r²SCAN+rVV10"}, "bulk_crystal": {"cell": {"a": 6.107, "c": 12.782}, "sites": [["Mn", "3a", 0, 0, 0], ["Pt", "9e", 0.5, 0, 0], ["O", "6c", 0, 0, 0.2579], ["O", "18h", 0.16, 0.84, 0.0729]], "relaxed_in": "r²SCAN+rVV10", "starting_structure": "a calculated one from the Alexandria database"}}, "values": {"exfoliation_energy_meV_per_Å2": 25.6, "exfoliation_energy_meV_per_atom": 69, "exfoliation_energy_from_a_better_stacking_meV_per_Å2": 26.6, "layer_band_gap_eV": 1.74, "layer_gap_is_direct": null, "layer_least_direct_gap_eV": 1.77, "layer_least_direct_gap_at": "Y", "layer_band_gap_hse06_eV": 2.97, "layer_band_gap_with_spin_orbit_eV": 1.71, "layer_ionisation_energy_eV": 7.49, "layer_electron_affinity_eV": 5.75, "layer_magnetic_order": "antiferromagnetic", "layer_thickness_between_outermost_nuclei_Å": 1.95, "layer_strain_when_freed_percent": -0.3, "layer_spacing_in_the_crystal_Å": 4.26, "shortest_contact_between_layers_Å": 2.91}, "ground_state": {"method": "r²SCAN+rVV10", "program": "dft", "energy_above_hull_meV_per_atom": 108, "magnetic_order": "antiferromagnetic"}, "notes_on_the_results": {"notes": ["By an estimate from runs of rigid layers, the crystal would gain 1.0 meV/Å² by sliding its layers to another stacking.", "The layer's gap comes out indirect, with its valence top at Y and its conduction bottom at Γ, but by under 0.1 eV, too little for the method to settle.", "In HSE06, by the DFT code, at the same positions and without spin–orbit coupling, the layer's gap is 2.97 eV. The crystal's gap in HSE06 is 2.70 eV.", "In the DFT code's r²SCAN+rVV10, the layer's gap is 1.71 eV with spin–orbit coupling and 1.74 eV without. The run with the coupling was started with the spins along the layer's normal.", "The cell given is the layer's magnetic one, with 2 times the area of its chemical cell."]}, "run_times": {"this_property": ["r²SCAN+rVV10 single point, 10 runs (24 atoms, spin-polarised): from 12 s (12 k-points, cell with vacuum) to 28 s (84 k-points) on 16 vCPUs (AMD EPYC), summing to 3.3 min.", "r²SCAN+rVV10 relaxation in a fixed cell, 4 runs (24 atoms, 12 k-points, spin-polarised, cell with vacuum, 4 steps): 20 to 30 s each on 16 vCPUs (AMD EPYC), summing to 1.7 min.", "r²SCAN+rVV10 single point with band energies, 5 runs (24 atoms, spin-polarised, cell with vacuum): from 21 s (6 k-points, bands at 15 k-points) to 43 s (12 k-points, bands at 46 k-points) on 16 vCPUs (AMD EPYC), summing to 3.1 min.", "HSE06 single point with band energies (24 atoms, 6 k-points, bands at 4 k-points, spin-polarised, cell with vacuum): 72 s on 32 vCPUs (AMD EPYC).", "HSE06 single point with band energies (24 atoms, 30 k-points, bands at 5 k-points, spin-polarised): 77 s on 16 vCPUs (AMD EPYC).", "r²SCAN+rVV10+SOC single point with band energies (24 atoms, 6 k-points, bands at 15 k-points, cell with vacuum): 5.6 min on 16 vCPUs (AMD EPYC).", "Together these used 4.6 vCPU-hours."]}}